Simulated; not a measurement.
{"formula": "Ac2CoSnO6", "space_group": "C2/m", "property": "magnetic ordering temperature, exchange couplings and magnons", "method": {"name": "r²SCAN+U (U = 2.3 eV on Co) fit to collinear orders' energies, with a classical Monte Carlo", "program": "The DFT code and UppASD 6.0.2", "known_error": "On oxides and fluorides with a U it was mostly too low, and came within a quarter of the measured ordering temperature for 7 of 9 in our first test but only 1 of 11 in a second, where it gave 0.1 to 2 times the measured one, and it was far too high for a ferromagnetic iodide."}, "notes": ["These values belong to the calculated collinear order, which may well not be the real one, and another order would have others.", "The couplings are from the energies of collinear orders, with the relaxed crystal held. 18 runs were made, in cells of up to 40 atoms. The k-meshes have 16 to 36 points.", "The model leaves out anisotropy, which can hold a collinear order against a small gain.", "The Curie–Weiss temperature is much rougher than an ordering temperature, and can have the wrong sign where couplings compete.", "A coupling's neighbours are the number of such pairs that an atom of its first site has, on average.", "With the same couplings, quantum spins S would have mean-field and Curie–Weiss temperatures (S + 1)/S times as large as these classical ones.", "With a U the couplings and magnons may still be too strong. Classical spins order too low, which can hide that in the temperature.", "The values leave out spin–orbit coupling.", "The remaining notes are on the crystal's structure and ground state.", "In our tests on oxides, the gap in r²SCAN with a U missed measured ones by 0.5 eV on average, and was about as often too wide as too narrow.", "r²SCAN+U can choose the wrong magnetic order, or give one to a crystal that really has none."], "caution": "Some of these results are doubtful; see the notes after them.", "structure": {"cell": {"a": 10.034, "b": 5.726, "c": 5.837, "beta": 125.6}, "sites": [["Co", "2a", 0, 0, 0], ["Ac", "4i", 0.2512, 0, 0.7581], ["Sn", "2d", 0, 0.5, 0.5], ["O", "4i", 0.2543, 0, 0.3348], ["O", "8j", 0.0449, 0.2514, 0.7913]], "relaxed_in": "r²SCAN+U (U = 2.3 eV on Co)", "starting_structure": "a calculated one from the Alexandria database"}, "values": {"neel_temperature_K": null, "mean_field_temperature_K": null, "curie_weiss_temperature_K": -46, "model_keeps_the_order": false, "magnon_bandwidth_meV": null, "mean_spins_with_what_they_induce_μB": {"Co": 3.0}, "chief_couplings": [{"pair": "Co–Co", "distance_Å": 5.73, "neighbours": 2, "spins": "parallel", "J_meV": -1.43}, {"pair": "Co–Co", "distance_Å": 5.78, "neighbours": 4, "spins": "opposed", "J_meV": -1.06}, {"pair": "Co–Co", "distance_Å": 5.78, "neighbours": 4, "spins": "opposed", "J_meV": -0.99}, {"pair": "Co–Co", "distance_Å": 5.84, "neighbours": 2, "spins": "parallel", "J_meV": -0.55}, {"pair": "Co–Co", "distance_Å": 8.16, "neighbours": 2, "spins": "parallel", "J_meV": 0.05}, {"pair": "Co–Co", "distance_Å": 8.18, "neighbours": 4, "spins": "parallel", "J_meV": 0.05}]}, "ground_state": {"method": "r²SCAN+U", "program": "dft", "energy_above_hull_meV_per_atom": 0, "magnetic_order": "antiferromagnetic"}, "notes_on_the_results": {"notes": ["They are fitted to E = −Σ J e·e over pairs of unit vectors, so a positive J favours parallel spins. There are 6 couplings, out to 8.2 Å, which take in those of longer bonds. The fit misses the energies by 0.02 meV per spin, where those energies span 8.2 meV per spin.", "All of one atom's couplings add up to: Co +4.54 meV. In such a sum each counts as positive where it favours this order. In the model, parallel spins lie 8.2 meV per spin above this order, with the structure held.", "Cooled in UppASD, the model ends in a spiral or canted state, 0.15 meV per spin below this order. That gain is 6.1% of the cooled state's energy. In that state the Co–Co pairs at 5.73 Å that are parallel in this order have a mean cosine of +0.17, and the Co–Co pairs at 5.78 Å that are opposed in this order have a mean cosine of −0.77.", "In a classical Monte Carlo (UppASD) the cooled state orders at 8.5 K, against 19 K in mean field. Since that state isn't the collinear order that was calculated, neither of its temperatures is given as a value."]}, "run_times": {"this_property": ["r²SCAN+U single point, 6 runs (20 atoms, spin-polarised): from 61 s to 2.4 min (both of those: 32 k-points) on 4 vCPUs (Intel Xeon), summing to 10 min.", "r²SCAN+U single point, 12 runs (spin-polarised): from 12 s (20 atoms, 32 k-points) to 1.8 min (40 atoms, 16 k-points) on 16 vCPUs, summing to 12 min.", "UppASD, classical Heisenberg Monte Carlo temperature scan with the model's ground state (2 spins and 18 couplings per cell, supercells of some thousands of spins): 52 s on 16 vCPUs (AMD EPYC).", "Together these used 4.1 vCPU-hours."]}}